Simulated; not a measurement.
{"material": "Si₀.₆₂₅Ge₀.₃₇₅/Si₀.₇₈₁₂₅Ge₀.₀₉₃₇₅Sn₀.₁₂₅ on Si₀.₂₅Ge₀.₇₅(001)", "family": "junctions of silicon, germanium and tin", "design": {"substrate": "Si0.25Ge0.75", "face": "001", "first": "Si0.625Ge0.375", "second": "Si0.78125Ge0.09375Sn0.125"}, "junction": "Si₀.₆₂₅Ge₀.₃₇₅/Si₀.₇₈₁₂₅Ge₀.₀₉₃₇₅Sn₀.₁₂₅ on Si₀.₂₅Ge₀.₇₅(001)", "substrate": "Si0.25Ge0.75", "face": "001", "method": "VASP. Each layer is strained to the substrate's lattice and relaxed in r²SCAN+rVV10. Its band edges are HSE06's, plus the shift that spin–orbit coupling gives the valence edge in r²SCAN. A superlattice of the two, relaxed in r²SCAN, lines them up. An alloy's conduction edge is the centre of its lowest unfolded valley. Its valence edge comes from the centre of its cell's three top levels, split again by the standard three-band formula, with its parents' calculated splitting under this strain and the cell's own strength of spin–orbit coupling.", "check_against_measurements": {"summary": "Against 19 measured junctions on (001), the barrier for holes missed by 0.10 eV on average, which passed narrowly. Most were measured by only one laboratory each, 17 have pure silicon as one side, and only three differ in tin, by up to 10%. The four barriers for electrons all join silicon to alloys with at most 35% germanium, so those in germanium-rich or tin alloys are unchecked, as are junctions of germanium with its tin alloys, the (110) face and the gaps.", "properties": {"barrier for holes": {"bar": "met", "least_change_taken_as_resolved": "0.2 eV"}, "barrier for electrons": {"bar": "missed, with only four measured junctions against the six needed, though those were 0.05 eV off on average", "least_change_taken_as_resolved": "0.2 eV"}}}, "limits": "The atoms are at rest and the interfaces abrupt. Each layer is taken as coherent and uniform, whether or not it could be grown so. This method's gaps are mostly too small, by up to about 0.3 eV in cubic III–V compounds, 0.5 in cubic II–VI ones and 0.9 in ZnO, so it can close a narrow gap that is really open. Against the centre of the top levels in cells of 256 atoms, in r²SCAN without spin–orbit coupling, an alloy's valence edge was mostly within 0.04 eV, but up to 0.12 too low in alloys of very unlike anions, whose highest, partly localised level lay up to 0.18 above it. The small cell also mixes the valleys, so the conduction edge can lie 0.3 eV above the cell's lowest level, and is then uncertain by about 0.1.", "definition": "A barrier is the step in energy that a carrier meets in passing from the first layer into the second, as the mean of the superlattice's two interfaces. For electrons it is the second layer's conduction edge less the first's, and for holes the first layer's valence edge less the second's.", "barriers_eV": {"HSE06": {"electrons": 0.041, "holes": 0.069}, "HSE06 with spin–orbit coupling": {"electrons": 0.041, "holes": 0.025}}, "alignment_as_calculated": "of type I, with both carriers in the first layer, though its smaller barrier is near enough to zero for the method's error to change the type", "first_layer": {"material": "Si0.625Ge0.375", "cell": "one special quasirandom structure of 32 atoms", "unstrained_a_by_Vegards_law_A": 5.514, "mean_strain_in_plane_percent": 1.49, "strain_along_growth_axis_percent": -1.35, "mean_tensile_stress_in_plane_GPa": 2.7, "mean_bond_lengths_A": {"Ge–Ge": 2.45, "Si–Ge": 2.409, "Si–Si": 2.374}, "band_gap_eV": {"HSE06": 0.783, "HSE06 with spin–orbit coupling": 0.765}, "HSE06_valleys_above_conduction_edge_eV": {"Δ": [0.29, 0.28, 0.0], "X": [0.39, 0.36, 0.16], "L": [0.65, 0.66, 0.65, 0.65], "Γ": [1.78]}, "splitting_of_top_two_valence_bands_from_its_parents_under_this_strain_eV": 0.161, "small_cells_own_highest_level_above_the_valence_edge_eV": 0.002, "structure_before_relaxing": {"cell_A": [[7.914, 0.0, 0.0], [0.0, 7.914, 0.0], [0.0, 0.0, 10.876]], "symbols": ["Si", "Si", "Si", "Si", "Si", "Si", "Si", "Ge", "Si", "Si", "Si", "Si", "Si", "Si", "Ge", "Ge", "Ge", "Si", "Si", "Si", "Ge", "Si", "Ge", "Ge", "Ge", "Ge", "Ge", "Si", "Ge", "Ge", "Si", "Si"], "positions_A": [[0.0, 0.0, 0.68], [1.978, 0.0, 2.039], [1.978, 1.978, 3.399], [0.0, 1.978, 4.758], [0.0, 0.0, 6.118], [1.978, 0.0, 7.477], [1.978, 1.978, 8.837], [0.0, 1.978, 10.196], [0.0, 3.957, 0.68], [1.978, 3.957, 2.039], [1.978, 5.935, 3.399], [0.0, 5.935, 4.758], [0.0, 3.957, 6.118], [1.978, 3.957, 7.477], [1.978, 5.935, 8.837], [0.0, 5.935, 10.196], [3.957, 0.0, 0.68], [5.935, 0.0, 2.039], [5.935, 1.978, 3.399], [3.957, 1.978, 4.758], [3.957, 0.0, 6.118], [5.935, 0.0, 7.477], [5.935, 1.978, 8.837], [3.957, 1.978, 10.196], [3.957, 3.957, 0.68], [5.935, 3.957, 2.039], [5.935, 5.935, 3.399], [3.957, 5.935, 4.758], [3.957, 3.957, 6.118], [5.935, 3.957, 7.477], [5.935, 5.935, 8.837], [3.957, 5.935, 10.196]]}, "structure_after_relaxing": {"cell_A": [[7.914, 0.0, 0.0], [0.0, 7.914, 0.0], [0.0, 0.0, 10.879]], "symbols": ["Si", "Si", "Si", "Si", "Si", "Si", "Si", "Ge", "Si", "Si", "Si", "Si", "Si", "Si", "Ge", "Ge", "Ge", "Si", "Si", "Si", "Ge", "Si", "Ge", "Ge", "Ge", "Ge", "Ge", "Si", "Ge", "Ge", "Si", "Si"], "positions_A": [[0.008, 0.004, 0.734], [1.953, -0.007, 2.077], [1.968, 1.974, 3.399], [0.004, 1.97, 4.765], [0.008, -0.002, 6.116], [1.952, 0.024, 7.463], [1.963, 1.974, 8.792], [0.038, 1.972, 10.228], [0.029, 3.955, 0.706], [1.954, 3.964, 2.075], [1.964, 5.94, 3.406], [0.037, 5.941, 4.787], [0.028, 3.956, 6.089], [1.952, 3.933, 7.461], [1.989, 5.94, 8.813], [-0.019, 5.944, 10.233], [3.95, -0.022, 0.711], [5.961, 0.025, 2.058], [5.946, 1.953, 3.425], [3.953, 1.97, 4.712], [3.948, 0.003, 6.107], [5.96, -0.029, 7.458], [5.952, 1.953, 8.818], [3.921, 1.971, 10.17], [3.928, 3.981, 0.682], [5.962, 3.93, 2.056], [5.951, 5.961, 3.433], [3.922, 5.942, 4.734], [3.926, 3.952, 6.08], [5.961, 3.987, 7.457], [5.925, 5.961, 8.84], [3.974, 5.945, 10.178]]}}, "second_layer": {"material": "Si0.78125Ge0.09375Sn0.125", "cell": "one special quasirandom structure of 32 atoms", "unstrained_a_by_Vegards_law_A": 5.59, "mean_strain_in_plane_percent": 0.11, "strain_along_growth_axis_percent": -0.23, "mean_tensile_stress_in_plane_GPa": 0.4, "mean_bond_lengths_A": {"Ge–Ge": 2.437, "Ge–Sn": 2.59, "Si–Ge": 2.422, "Si–Si": 2.371, "Si–Sn": 2.546, "Sn–Sn": 2.71}, "band_gap_eV": {"HSE06": 0.893, "HSE06 with spin–orbit coupling": 0.832}, "HSE06_valleys_above_conduction_edge_eV": {"Δ": [0.12, 0.12, 0.0], "X": [0.17, 0.15, 0.09], "L": [0.72, 0.72, 0.72, 0.73], "Γ": [1.77]}, "splitting_of_top_two_valence_bands_from_its_parents_under_this_strain_eV": 0.009, "small_cells_own_highest_level_above_the_valence_edge_eV": 0.064, "structure_before_relaxing": {"cell_A": [[7.914, 0.0, 0.0], [0.0, 7.914, 0.0], [0.0, 0.0, 11.169]], "symbols": ["Sn", "Si", "Si", "Si", "Sn", "Ge", "Si", "Si", "Si", "Si", "Si", "Si", "Si", "Si", "Si", "Sn", "Sn", "Si", "Si", "Si", "Ge", "Si", "Ge", "Si", "Si", "Si", "Si", "Si", "Si", "Si", "Si", "Si"], "positions_A": [[0.0, 0.0, 0.698], [1.978, 0.0, 2.094], [1.978, 1.978, 3.49], [0.0, 1.978, 4.886], [0.0, 0.0, 6.282], [1.978, 0.0, 7.678], [1.978, 1.978, 9.075], [0.0, 1.978, 10.471], [0.0, 3.957, 0.698], [1.978, 3.957, 2.094], [1.978, 5.935, 3.49], [0.0, 5.935, 4.886], [0.0, 3.957, 6.282], [1.978, 3.957, 7.678], [1.978, 5.935, 9.075], [0.0, 5.935, 10.471], [3.957, 0.0, 0.698], [5.935, 0.0, 2.094], [5.935, 1.978, 3.49], [3.957, 1.978, 4.886], [3.957, 0.0, 6.282], [5.935, 0.0, 7.678], [5.935, 1.978, 9.075], [3.957, 1.978, 10.471], [3.957, 3.957, 0.698], [5.935, 3.957, 2.094], [5.935, 5.935, 3.49], [3.957, 5.935, 4.886], [3.957, 3.957, 6.282], [5.935, 3.957, 7.678], [5.935, 5.935, 9.075], [3.957, 5.935, 10.471]]}, "structure_after_relaxing": {"cell_A": [[7.914, 0.0, 0.0], [0.0, 7.914, 0.0], [0.0, 0.0, 11.155]], "symbols": ["Sn", "Si", "Si", "Si", "Sn", "Ge", "Si", "Si", "Si", "Si", "Si", "Si", "Si", "Si", "Si", "Sn", "Sn", "Si", "Si", "Si", "Ge", "Si", "Ge", "Si", "Si", "Si", "Si", "Si", "Si", "Si", "Si", "Si"], "positions_A": [[0.006, 0.108, 0.806], [2.006, 0.005, 2.334], [2.012, 2.035, 3.536], [-0.002, 2.114, 4.81], [-0.017, -0.008, 6.25], [2.087, 0.026, 7.759], [1.996, 2.073, 9.062], [0.022, 2.107, 10.401], [0.0, 3.858, 0.796], [2.011, 3.937, 2.087], [1.995, 5.867, 3.514], [0.002, 5.792, 4.803], [0.003, 3.958, 6.261], [1.999, 3.945, 7.585], [2.106, 5.858, 8.961], [-0.008, 5.831, 10.367], [3.952, -0.01, 0.697], [5.91, 0.008, 2.325], [5.904, 2.037, 3.531], [3.961, 2.033, 4.882], [3.978, 0.02, 6.222], [5.824, -0.001, 7.732], [5.916, 2.046, 9.041], [3.934, 2.116, 10.416], [3.958, 3.954, 0.7], [5.905, 3.932, 2.083], [5.922, 5.865, 3.508], [3.958, 5.88, 4.881], [3.954, 3.941, 6.243], [5.915, 3.968, 7.562], [5.8, 5.883, 8.937], [3.959, 5.788, 10.385]]}}, "superlattice_before_relaxing": {"cell_A": [[7.914, 0.0, 0.0], [0.0, 7.914, 0.0], [0.0, 0.0, 33.05]], "symbols": ["Si", "Si", "Si", "Si", "Si", "Si", "Si", "Ge", "Si", "Si", "Si", "Si", "Si", "Si", "Ge", "Ge", "Ge", "Si", "Si", "Si", "Ge", "Si", "Ge", "Ge", "Ge", "Ge", "Ge", "Si", "Ge", "Ge", "Si", "Si", "Si", "Si", "Si", "Si", "Si", "Si", "Si", "Si", "Ge", "Si", "Si", "Si", "Ge", "Ge", "Ge", "Si", "Sn", "Si", "Si", "Si", "Sn", "Ge", "Si", "Si", "Si", "Si", "Si", "Si", "Si", "Si", "Si", "Sn", "Sn", "Si", "Si", "Si", "Ge", "Si", "Ge", "Si", "Si", "Si", "Si", "Si", "Si", "Si", "Si", "Si", "Sn", "Si", "Si", "Si", "Si", "Si", "Si", "Si", "Sn", "Si", "Si", "Si", "Si", "Si", "Si", "Si"], "positions_A": [[0.008, 0.004, 0.734], [1.953, 7.907, 2.077], [1.968, 1.974, 3.399], [0.004, 1.97, 4.765], [0.008, 7.912, 6.116], [1.952, 0.024, 7.463], [1.963, 1.974, 8.792], [0.038, 1.972, 10.228], [0.029, 3.955, 0.706], [1.954, 3.964, 2.075], [1.964, 5.94, 3.406], [0.037, 5.941, 4.787], [0.028, 3.956, 6.089], [1.952, 3.933, 7.461], [1.989, 5.94, 8.813], [7.895, 5.944, 10.233], [3.95, 7.892, 0.711], [5.961, 0.025, 2.058], [5.946, 1.953, 3.425], [3.953, 1.97, 4.712], [3.948, 0.003, 6.107], [5.96, 7.885, 7.458], [5.952, 1.953, 8.818], [3.921, 1.971, 10.17], [3.928, 3.981, 0.682], [5.962, 3.93, 2.056], [5.951, 5.961, 3.433], [3.922, 5.942, 4.734], [3.926, 3.952, 6.08], [5.961, 3.987, 7.457], [5.925, 5.961, 8.84], [3.974, 5.945, 10.178], [0.008, 0.004, 11.613], [1.953, 7.907, 12.955], [1.968, 1.974, 14.278], [0.004, 1.97, 15.644], [0.029, 3.955, 11.585], [1.954, 3.964, 12.954], [1.964, 5.94, 14.284], [0.037, 5.941, 15.666], [3.95, 7.892, 11.59], [5.961, 0.025, 12.937], [5.946, 1.953, 14.304], [3.953, 1.97, 15.591], [3.928, 3.981, 11.561], [5.962, 3.93, 12.935], [5.951, 5.961, 14.312], [3.922, 5.942, 15.613], [0.006, 0.108, 17.124], [2.006, 0.005, 18.653], [2.012, 2.035, 19.854], [7.912, 2.114, 21.129], [7.896, 7.906, 22.568], [2.087, 0.026, 24.077], [1.996, 2.073, 25.38], [0.022, 2.107, 26.719], [0.0, 3.858, 17.115], [2.011, 3.937, 18.405], [1.995, 5.867, 19.832], [0.002, 5.792, 21.121], [0.003, 3.958, 22.579], [1.999, 3.945, 23.903], [2.106, 5.858, 25.279], [7.905, 5.831, 26.685], [3.952, 7.904, 17.015], [5.91, 0.008, 18.644], [5.904, 2.037, 19.849], [3.961, 2.033, 21.2], [3.978, 0.02, 22.54], [5.824, 7.913, 24.05], [5.916, 2.046, 25.359], [3.934, 2.116, 26.734], [3.958, 3.954, 17.019], [5.905, 3.932, 18.401], [5.922, 5.865, 19.827], [3.958, 5.88, 21.199], [3.954, 3.941, 22.561], [5.915, 3.968, 23.881], [5.8, 5.883, 25.255], [3.959, 5.788, 26.703], [0.006, 0.108, 28.279], [2.006, 0.005, 29.807], [2.012, 2.035, 31.009], [7.912, 2.114, 32.283], [0.0, 3.858, 28.269], [2.011, 3.937, 29.56], [1.995, 5.867, 30.987], [0.002, 5.792, 32.275], [3.952, 7.904, 28.169], [5.91, 0.008, 29.798], [5.904, 2.037, 31.004], [3.961, 2.033, 32.355], [3.958, 3.954, 28.173], [5.905, 3.932, 29.556], [5.922, 5.865, 30.981], [3.958, 5.88, 32.353]]}, "superlattice_after_relaxing": {"cell_A": [[7.914, 0.0, 0.0], [0.0, 7.914, 0.0], [0.0, 0.0, 33.05]], "symbols": ["Si", "Si", "Si", "Si", "Si", "Si", "Si", "Ge", "Si", "Si", "Si", "Si", "Si", "Si", "Ge", "Ge", "Ge", "Si", "Si", "Si", "Ge", "Si", "Ge", "Ge", "Ge", "Ge", "Ge", "Si", "Ge", "Ge", "Si", "Si", "Si", "Si", "Si", "Si", "Si", "Si", "Si", "Si", "Ge", "Si", "Si", "Si", "Ge", "Ge", "Ge", "Si", "Sn", "Si", "Si", "Si", "Sn", "Ge", "Si", "Si", "Si", "Si", "Si", "Si", "Si", "Si", "Si", "Sn", "Sn", "Si", "Si", "Si", "Ge", "Si", "Ge", "Si", "Si", "Si", "Si", "Si", "Si", "Si", "Si", "Si", "Sn", "Si", "Si", "Si", "Si", "Si", "Si", "Si", "Sn", "Si", "Si", "Si", "Si", "Si", "Si", "Si"], "positions_A": [[0.003, -0.0, 0.633], [1.943, 7.91, 2.012], [1.958, 1.962, 3.367], [0.002, 1.963, 4.74], [0.007, 7.91, 6.09], [1.953, 0.024, 7.43], [1.963, 1.965, 8.768], [0.04, 1.957, 10.212], [0.03, 3.948, 0.663], [1.94, 3.954, 2.058], [1.956, 5.945, 3.362], [0.039, 5.944, 4.758], [0.029, 3.955, 6.062], [1.953, 3.931, 7.44], [1.99, 5.949, 8.79], [7.895, 5.957, 10.218], [3.954, 7.905, 0.653], [5.97, 0.017, 2.002], [5.955, 1.942, 3.386], [3.954, 1.962, 4.67], [3.947, 0.001, 6.072], [5.958, 7.883, 7.425], [5.952, 1.942, 8.796], [3.919, 1.956, 10.15], [3.925, 3.959, 0.697], [5.974, 3.931, 2.038], [5.956, 5.965, 3.401], [3.918, 5.944, 4.692], [3.925, 3.949, 6.043], [5.96, 3.988, 7.435], [5.925, 5.971, 8.818], [3.974, 5.958, 10.157], [0.01, 0.003, 11.634], [1.956, 7.904, 12.996], [1.975, 2.022, 14.269], [0.007, 2.094, 15.614], [0.03, 3.954, 11.544], [1.959, 3.967, 12.899], [1.97, 5.891, 14.288], [0.032, 5.821, 15.647], [3.948, 7.89, 11.606], [5.959, 0.026, 12.969], [5.94, 1.995, 14.299], [3.951, 2.085, 15.599], [3.927, 3.982, 11.51], [5.957, 3.927, 12.877], [5.946, 5.918, 14.301], [3.928, 5.829, 15.624], [0.013, 0.005, 17.099], [1.976, 0.005, 18.689], [1.986, 2.048, 19.864], [7.909, 2.124, 21.162], [7.897, 7.908, 22.596], [2.095, 0.031, 24.102], [2.001, 2.08, 25.41], [0.022, 2.112, 26.739], [0.007, 3.951, 17.067], [2.0, 3.951, 18.409], [1.997, 5.867, 19.86], [0.004, 5.789, 21.15], [0.003, 3.963, 22.612], [2.006, 3.943, 23.925], [2.114, 5.855, 25.305], [7.903, 5.828, 26.702], [3.946, 7.92, 17.099], [5.94, -0.002, 18.666], [5.931, 2.049, 19.842], [3.965, 2.04, 21.184], [3.98, 0.03, 22.55], [5.818, 7.916, 24.075], [5.912, 2.052, 25.386], [3.935, 2.127, 26.775], [3.953, 3.951, 17.03], [5.918, 3.958, 18.395], [5.922, 5.865, 19.856], [3.958, 5.88, 21.223], [3.956, 3.935, 22.572], [5.91, 3.968, 23.902], [5.792, 5.88, 25.278], [3.961, 5.777, 26.74], [0.002, 0.111, 28.29], [2.005, 0.001, 29.807], [1.999, 2.007, 31.035], [7.924, 1.997, 32.36], [-0.002, 3.858, 28.295], [1.986, 3.937, 29.613], [1.971, 5.891, 31.017], [0.003, 5.906, 32.369], [3.956, 7.901, 28.185], [5.909, 0.011, 29.813], [5.915, 2.013, 31.056], [3.948, 2.005, 32.372], [3.959, 3.955, 28.241], [5.928, 3.929, 29.619], [5.943, 5.888, 31.019], [3.954, 5.901, 32.335]]}, "run_times": ["r²SCAN+rVV10 relaxation of a strained layer in VASP, 2 runs (32 atoms): 1,139 to 1,171 s each on 16 vCPUs (AMD EPYC, Intel Xeon).", "r²SCAN and HSE06 levels of a strained layer in VASP, 2 runs (32 atoms): 776 to 984 s each on 16 vCPUs (Intel Xeon).", "r²SCAN levels of a strained layer, without and with spin–orbit coupling, in VASP, 2 runs (32 atoms): 364 to 597 s each on 16 vCPUs (AMD EPYC, Intel Xeon).", "r²SCAN relaxation of the superlattice in VASP (96 atoms): 722 s on 60 vCPUs (Intel Xeon)."]}